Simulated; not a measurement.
{"formula": "GaP", "space_group": "F-43m", "property": "an insulator's quasiparticle gap, as photoemission measures it", "method": {"name": "G₀W₀, starting from the crystal as relaxed in r²SCAN", "program": "dft", "settings": {"start": "r²SCAN"}, "as_run": ["G₀W₀ from r²SCAN, by the DFT code, on the structure that r²SCAN relaxed in the DFT code, with the screening's full dependence on frequency and without spin–orbit coupling or phonons."], "by_quantity": ["band gap, least direct gap: G₀W₀ from r²SCAN"], "in_general": "One step of many-body perturbation theory corrects a starting functional's band edges for screened exchange and correlation. Excitons, phonons and spin–orbit coupling, which usually lower absorption edges, are left out. Started from r²SCAN it averaged 0.1 eV above 24 simple solids' measured gaps, and started from HSE06 0.3, scattering by 0.2. From r²SCAN, shallow filled d levels left gaps too narrow, by 1.4 eV in CuCl and 0.5 in ZnO, probably partly because our basis is incomplete. The DFT code calculates the quasiparticle levels. Our own scripts extrapolate them in plane waves and k-points, interpolate the corrections onto the crystal's denser bands, and for heavy atoms may estimate spin–orbit coupling from its effect in r²SCAN."}, "notes": ["G₀W₀ from r²SCAN, by the DFT code, on the structure that r²SCAN relaxed in the DFT code, with the screening's full dependence on frequency and without spin–orbit coupling or phonons."], "caution": "Some of these results are doubtful; see the notes after them.", "values": {"band_gap_by_G₀W₀_from_r²SCAN_in_eV": 2.42, "least_direct_gap_by_G₀W₀_from_r²SCAN_in_eV": 2.89, "excess_of_the_least_direct_gap_over_the_band_gap_by_G₀W₀_from_r²SCAN_in_eV": 0.48}, "structure": {"cell": {"a": 5.451}, "sites": [["Ga", "4a", 0, 0, 0], ["P", "4c", 0.25, 0.25, 0.25]], "relaxed_in": "r²SCAN", "starting_structure": "a measured one from the Crystallography Open Database"}, "notes_on_the_results": {"notes": ["Band gap by G₀W₀: 2.42 eV, indirect, from Γ to a point near k = (0.91, 0, 0). The least direct gap is 2.89 eV, at Γ. Here k is in the reciprocal axes of the conventional cell.", "In r²SCAN, G₀W₀'s two edge states lie 1.86 eV apart. With bare exact exchange in place of r²SCAN's exchange and correlation they would lie 7.1 eV apart, so screening takes back 4.7 eV. The quasiparticles' weights Z are 0.78 at the top and 0.80 at the bottom.", "Convergence: 512 k-points, with the screening and the empty bands cut off at 100 eV, give an unconverged 2.24 eV. Extrapolating the mesh, from 128 and 512 points, changes that by +0.01 eV. Extrapolating the basis, by runs with harder PAW files and cutoffs of up to 600 eV on a coarser mesh, changes it by +0.16 eV. An edge lies between the mesh's points, where the correction is interpolated. The numerical error is about ±0.06 eV, mostly from the basis.", "Spin–orbit coupling narrows r²SCAN's gap by 0.03 eV."], "on_the_method": {"caveats": ["An edge lies between the mesh's points, where the correction is interpolated. The numerical error is about ±0.06 eV, mostly from the basis."], "uncertainty_of_the_calculation": {"band gap": "0.06 eV"}}}, "run_times": {"this_calculation": ["G₀W₀@r²SCAN quasiparticle energies with their ground state, 7 runs (2 atoms): from 2 s (2×2×2 k-mesh, 101 bands, 100 eV screening cutoff) to 1.8 min (2×2×2 k-mesh, 1,365 bands, 600 eV screening cutoff) on 4 vCPUs (Intel Xeon), summing to 4.1 min.", "r²SCAN single point with band energies, 2 runs (2 atoms, 6×6×6 k-mesh): 1 s (bands at 25 k-points) and 1 s (bands at 2 k-points) on 4 vCPUs (Intel Xeon).", "r²SCAN+SOC single point with band energies (2 atoms, 6×6×6 k-mesh, with a search for the band edges over many further k-points): 7 s on 4 vCPUs (Intel Xeon).", "Together these used 17 vCPU-minutes."]}}